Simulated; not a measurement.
{"formula": "BaIr2P2", "space_group": "P3_221", "property": "relaxed structure and formation energy", "method": {"name": "r²SCAN", "program": "our DFT code", "known_error": "On compounds other than oxides and halides in our tests, it missed measured formation enthalpies by 0.06 eV per atom and volumes by 1.6% on average. Its competing phases and elements may have used any of our builds. Put on one zero, their energies agreed within 0.13 meV per atom in nine of ten, but about one magnetic run in fifty ended in another state."}, "notes": ["A learned potential took the relaxation's first steps, and DFT finished it. No distortion of lower symmetry was looked for, except any that an order of spins or orbitals brings, so the crystal may be unstable against one.", "The values with spin–orbit coupling rest on a further run, with no atom moved. All the others leave it out. In our tests on six compounds, our DFT code and VASP differed by 0.01 eV per atom on average in the coupling's effect on the formation energy.", "The hull is built from a list of measured and predicted phases of these elements, in the same method. Most of those were relaxed by a learned potential and then loosely by DFT, which in a few left the potential's cell as it was.", "In our tests the cohesive energies of 22 transition metals missed by 0.4 eV per atom on average, and a compound carries its elements' errors in proportion.", "A label such as Ir1 counts that element's sites, in the structure's order.", "The formation energy is relative to bcc Ba, fcc Ir and black P (measured enthalpies usually start from red P or else from white P, which lies higher).", "Its two gaps alone don't show whether spin–orbit coupling has inverted the bands.", "With spin–orbit coupling a gap in r²SCAN is usually too narrow, unless the bands are inverted, so it needn't be nearer the real one than the gap without."], "caution": "Some of these results are doubtful; see the notes after them.", "values": {"formation_energy_eV_per_atom": -0.984, "energy_above_hull_meV_per_atom": 25, "cohesive_energy_eV_per_atom": 5.6, "band_gap_eV": 0.24, "gap_is_direct": false, "least_direct_gap_eV": 0.26, "density_g_per_cm3": 9.9, "volume_Å3_per_atom": 19.59, "magnetic_order": "none", "formation_energy_with_spin_orbit_eV_per_atom": -0.964, "band_gap_with_spin_orbit_eV": 0.13, "least_direct_gap_with_spin_orbit_eV": 0.23, "dimensions_of_bonding": 3, "is_polar": false, "nearest_neighbours_Å": {"Ir–P": 2.31, "Ba–P": 3.14}, "neighbours": {"Ba": "6 P (2 at 3.14, 2 at 3.20 and 2 at 3.22 Å) [2 more P at 4.04 Å]", "Ir1": "4 P (2 at 2.31 and 2 at 2.48 Å) and 2 Ir at 2.81 Å [IrP₄, with angles of 80, 123, 126 and 130°]", "Ir2": "4 P (2 at 2.32 and 2 at 2.35 Å) [IrP₄, with angles of 82, 93, 116 and 126°]", "P": "4 Ir at 2.31 to 2.48 Å and 3 Ba (1 at 3.14, 1 at 3.20 and 1 at 3.22 Å)"}, "shortest_distances_of_other_pairs_Å": {"Ba–Ir": 3.24}, "lowest_mixture_of_other_formulas": [{"formula": "BaIrP", "space_group": "Cmce", "share_of_atoms": 0.6, "formation_energy_eV_per_atom": -1.109, "structure_is_by_analogy": true}, {"formula": "IrP2", "space_group": "P2_1/c", "share_of_atoms": 0.2, "formation_energy_eV_per_atom": -0.829, "structure_is_from": "the Materials Project"}, {"formula": "Ir2P", "space_group": "Fm-3m", "share_of_atoms": 0.2, "formation_energy_eV_per_atom": -0.475, "structure_is_from": "the Materials Project"}], "energy_above_that_mixture_meV_per_atom": -58}, "measured": ["Measured on BaP2Ir2 (I4/mmm): volume 19.58 Å³/atom (diffraction)."], "structure": {"cell": {"a": 6.851, "c": 7.23}, "sites": [["Ba", "3a", 0.4052, 0, "2/3"], ["Ir", "3a", 0.8788, 0, "2/3"], ["Ir", "3b", 0.4937, 0, "1/6"], ["P", "6c", 0.1297, 0.7909, 0.0412]], "relaxed_in": "r²SCAN", "before_relaxation": {"source": "a guess, made by putting other elements into another crystal's structure, and relaxing or resizing it with learned potentials", "space_group": "P3_221", "cell": {"a": 6.873, "c": 7.225}, "sites": [["Ba", "3a", 0.4026, 0, "2/3"], ["Ir", "3a", 0.8749, 0, "2/3"], ["Ir", "3b", 0.4981, 0, "1/6"], ["P", "6c", 0.1291, 0.7912, 0.0445]]}}, "notes_on_the_results": {"notes": ["With a gap as narrow as this crystal's, r²SCAN can put the wrong valley lowest, as it does in Ge.", "Through its 6 P, Ba shares edges with 2 Ba and 8 Ir, and corners with 8 Ba (Ba–P–Ba 86 to 143°) and 8 Ir. Through its 4 P, Ir1 shares edges with 4 Ba and 4 Ir, and corners with 4 Ba and 4 Ir (Ir–P–Ir 126 to 138°). Through its 4 P, Ir2 shares edges with 4 Ba and 2 Ir, and corners with 4 Ba and 8 Ir (Ir–P–Ir 126 to 138°).", "The crystal lies 25 meV per atom above another structure of this formula, one from Alexandria in space group C2/c. That structure has a formation energy of −1.009 eV per atom and 20.0 Å³ per atom, and is listed with 10 atoms in its primitive cell. On its own mesh of k-points, that structure's gap is zero in r²SCAN.", "Another structure of this formula, a measured one (COD 1531850) in space group I4/mmm, lies 3 meV per atom above the crystal, which counts as a tie, and its volume is about 2% larger.", "The relaxed crystal is itself among the listed phases, one built by analogy with a form of SrIr₂P₂.", "No moments survive from a start with parallel spins.", "The band gap is indirect, from a point near k = (0.22, 0, 0.11) to a point near k = (0, 0.27, 0.22). At their nearest, the two edges' k-points lie 0.28 Å⁻¹ apart. The least direct gap lies at a point near k = (0.22, 0, 0.11). Here k is in the reciprocal axes of the conventional cell.", "In r²SCAN, a gap as narrow as this crystal's is often half the real one, or less."]}, "run_times": {"relaxation_and_ground_state": ["The learned potential PET-MAD, first guess at the structure, which DFT may not use (15 atoms): 10 s on 4 vCPUs (Intel Xeon).", "Our DFT code, r²SCAN single point, 3 runs (15 atoms): from 14 s (4×4×4 k-mesh) to 26 s (48 k-points, spin-polarised) on 4 vCPUs (Intel Xeon), summing to 63 s.", "Our DFT code, r²SCAN relaxation (15 atoms, 100 k-points, 5 steps): 20 s on 16 vCPUs (Intel Xeon).", "Our DFT code, r²SCAN single point with band energies, 2 runs (15 atoms, 5×5×5 k-mesh): 8 s (bands at 47 k-points) and 13 s (bands at 76 k-points) on 16 vCPUs.", "Our DFT code, r²SCAN single point with band energies (15 atoms, 5×5×5 k-mesh, bands at 11 k-points): 27 s on 4 vCPUs (Intel Xeon).", "Our DFT code, r²SCAN+SOC single point with band energies, 2 runs (15 atoms, 4×4×4 k-mesh): 14 s (bands at 10 k-points) and 14 s (with a search for the band edges over many further k-points) on 16 vCPUs (AMD EPYC).", "Together these used 25 vCPU-minutes."]}}